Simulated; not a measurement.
{"formula": "Zr2FeSi", "space_group": "Amm2", "property": "magnetic ground state among collinear orders", "method": {"name": "r²SCAN", "program": "dft", "known_error": "On metals of V to Ni other than oxides and halides in our tests, it told rightly whether a magnet has a net moment or is an antiferromagnet in 82 of 96, made strong magnets' net moments 14% too large on average, and gave moments to 13 of 22 that have no magnetic order. Its competing phases and elements may have used any of our builds. Put on one zero, their energies agreed within 0.13 meV per atom in nine of ten, but about one magnetic run in fifty ended in another state."}, "notes": ["The moments are spins alone, and a site's is that within a sphere whose radius is about 0.4 of its atom's shortest bond.", "A label such as Zr1 counts that element's sites, in the structure's order.", "r²SCAN puts the magnetic metals Cr, Fe and Co too low in energy beside many of their compounds, so one that has been made can seem unstable, most of all where that element is among its competing phases.", "Plain r²SCAN's moments in the antiferromagnetic metals that we tested were about right where the measured ones are large, but 1 to 2 μB too high where those are about 2 μB or less. Plain r²SCAN also gives moments, small or large, to many metals that have no magnetic order."], "caution": "Some of these results are doubtful; see the notes after them.", "values": {"magnetic_order": "antiferromagnetic", "kind_of_order_is_decided_in_this_method": true, "net_moment_μB_per_formula_unit": 0.0, "site_moments_μB": {"Zr1": [0.18, -0.18], "Fe": [2.19, -2.19]}, "list_of_orders": [{"order": "the ground state's order (spins opposed in none of the Fe–Fe pairs at 3.65 Å, all at 3.86 Å, all at 5.31 Å and none at 5.36 Å)", "energy_meV_per_magnetic_atom": -54}, {"order": "spins opposed in none of the Fe–Fe pairs at 3.65 Å, none at 3.86 Å, none at 5.31 Å and all at 5.36 Å", "energy_meV_per_magnetic_atom": -49}, {"order": "spins opposed in none of the Fe–Fe pairs at 3.65 Å, half at 3.86 Å, half at 5.31 Å and all at 5.36 Å", "energy_meV_per_magnetic_atom": -47}, {"order": "spins opposed in none of the Fe–Fe pairs at 3.65 Å, all at 3.86 Å, all at 5.31 Å and half at 5.36 Å", "energy_meV_per_magnetic_atom": -47}, {"order": "spins opposed in all of the Fe–Fe pairs at 3.65 Å, none at 3.86 Å, all at 5.31 Å and half at 5.36 Å", "energy_meV_per_magnetic_atom": -3.3}, {"order": "parallel spins", "energy_meV_per_magnetic_atom": 0}]}, "structure": {"cell": {"a": 3.904, "b": 3.608, "c": 10.096}, "sites": [["Zr", "2a", 0, 0, 0], ["Zr", "2b", 0.5, 0, 0.2872], ["Fe", "2a", 0, 0, 0.7276], ["Si", "2b", 0.5, 0, 0.5745]], "relaxed_in": "r²SCAN", "starting_structure": "a calculated one from the Alexandria database"}, "ground_state": {"method": "r²SCAN", "program": "dft", "energy_above_hull_meV_per_atom": 136}, "notes_on_the_results": {"notes": ["By their coarse meshes of k-points, the list's energies can be several meV off.", "Spins are parallel out to 3.61 Å, and opposed in all of the Fe–Fe pairs at 3.90 Å and in all at 5.32 Å. The spins form alternating (100) layers, 3.9 Å apart.", "This is the lowest state found from 14 collinear starts. The list's distances and energies, per Fe, are from rougher runs with fewer k-points, on the structure relaxed from parallel spins. With the two compared states relaxed and with the full k-points, this state lies 61 meV per Fe below parallel spins. The list leaves out further states, from −44 up."]}}